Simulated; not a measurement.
{"formula": "Ni5GaBi", "space_group": "P4/mmm", "property": "orbital make-up of the electronic states", "method": {"name": "r²SCAN, with Löwdin's projections of the states", "program": "our DFT code", "known_error": "In our tests on 61 crystals, our DFT code and VASP agreed within 0.05 eV on a centre and 1 point on a share nine times in ten, but another choice of orbitals often changes a share by 10 to 60% of itself, and typically moves a centre by 0.1 eV, or by 0.3 for an early metal's d and 0.7 for a metal's p."}, "notes": ["Our DFT code projects the states on free atoms' orbitals, made orthogonal by Löwdin's method, and our own script averages over energy, so counts and shares are approximate.", "A shell's centre is the mean energy of the middle 80% of its filled states, over all its element's atoms, and its marks are the means around their 10% and 90% points. Its count includes its share of the bonds, so a formally empty shell has one too.", "Energies are from the Fermi level, and states are counted down to −12 eV, or −17 for Ga 4s, Ga 4p, Bi 6s and Bi 6p. A shell may have gaps between its marks, so its centre is a mean and needn't be a level. Weight in a distant band can pull a mark far out, and the centre too.", "Densities of states are of both spins, and are converged to about 5%, except beside narrow peaks and in dips. Those at the Fermi level are averaged over about 0.1 eV, so beside a steep edge they take in its tail.", "The rest of the states lies in shells that aren't named, such as most elements' outer s, or in no orbital, as between the atoms. Most metals' empty p shells aren't projected on, so their neighbours' counts and shares take in part of that weight.", "These states are calculated without spin–orbit coupling, which would split Bi 6p."], "values": {"filled_shells": {"Ni 3d": {"electrons_per_atom": 8.9, "centre_eV": -1.82, "lower_mark_eV": -3.5, "upper_mark_eV": -0.6}, "Ga 4s": {"electrons_per_atom": 1.3, "centre_eV": -7.83, "lower_mark_eV": -9.7, "upper_mark_eV": -3.2}, "Ga 4p": {"electrons_per_atom": 2.6, "centre_eV": -4.3, "lower_mark_eV": -7.0, "upper_mark_eV": -1.8}, "Bi 6s": {"electrons_per_atom": 1.7, "centre_eV": -11.82, "lower_mark_eV": -12.9, "upper_mark_eV": -7.0}, "Bi 6p": {"electrons_per_atom": 3.5, "centre_eV": -3.96, "lower_mark_eV": -6.1, "upper_mark_eV": -1.2}}, "states_at_the_fermi_level_per_eV_per_atom": 0.5, "mean_states_per_eV_per_atom_in_ranges_from_the_fermi_level": {"−1.5 to 0 eV": 2.04, "−0.3 to 0 eV": 0.82, "0 to 0.3 eV": 0.43, "0 to 1.5 eV": 0.46}, "shares_at_the_fermi_level_percent": {"Ni 3d": 82, "Bi 6p": 6, "Ga 4p": 5, "Bi 6s": 1, "Ga 4s": 1, "the rest": 5}, "states_at_the_fermi_level_per_eV_per_atom_of_its_element": {"Ni 3d": 0.57, "Ga 4s": 0.023, "Ga 4p": 0.19, "Bi 6s": 0.028, "Bi 6p": 0.23}}, "structure": {"cell": {"a": 3.608, "c": 7.228}, "sites": [["Ni", "1a", 0, 0, 0], ["Ni", "4i", 0, 0.5, 0.2327], ["Ga", "1c", 0.5, 0.5, 0], ["Bi", "1b", 0, 0, 0.5]], "relaxed_in": "r²SCAN", "starting_structure": "a calculated one from the Open Quantum Materials Database"}, "ground_state": {"method": "r²SCAN", "program": "our DFT code", "energy_above_hull_meV_per_atom": 106, "magnetic_order": "none"}, "notes_on_the_results": {"notes": ["Within 1.5 eV of the Fermi level the density of states, per eV and atom and averaged over about 0.1 eV, is highest (3.61) at −1.15 eV. It stays above half of that from −1.78 to −0.63 eV, which reaches beyond those 1.5 eV. Within 1.5 eV of the Fermi level it is lowest (0.36) at the upper end of that range."]}, "run_times": {"this_property": ["Our DFT code, r²SCAN single point with density of states (7 atoms, 500 k-points, 2,916-point k-mesh for the density of states): 71 s on 4 vCPUs (Intel Xeon)."]}}